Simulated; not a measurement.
{"formula": "Ca6AuIn2", "space_group": "P4_2/mnm", "property": "Bader charges", "method": {"name": "r²SCAN, with Bader's analysis of the density", "program": "our DFT code", "known_error": "In our tests on over 100 crystals, our DFT code's and VASP's mean charges of an element differed by 0.01 e in the median, and by about 0.3 e at most, in perchlorates, where our DFT code's match a calculation with all the electrons."}, "notes": ["A Bader charge is not an oxidation state: in a salt it's usually smaller, and in an alloy it also counts how the atoms share the space.", "Our own script averages the atoms' charges, and gives any maximum of the density on a bond between two like atoms of a non-metal or metalloid to those atoms.", "Electrons between the atoms, as in an electride, count as an atom's unless the density has a maximum there.", "The values leave out spin–orbit coupling."], "values": {"mean_charges_e": {"Ca": 1.24, "Au": -1.75, "In": -2.84}, "mean_basin_volumes_Å3": {"Ca": 18.2, "Au": 38.8, "In": 66.2}}, "structure": {"cell": {"a": 10.226, "c": 5.359}, "sites": [["Ca", "4f", 0.384, 0.384, 0], ["Ca", "8i", 0.0349, 0.2983, 0], ["Au", "2a", 0, 0, 0], ["In", "4g", 0.2865, 0.7135, 0]], "relaxed_in": "r²SCAN", "starting_structure": "a calculated one from the Alexandria database"}, "ground_state": {"method": "r²SCAN", "program": "our DFT code", "energy_above_hull_meV_per_atom": 17, "magnetic_order": "none"}, "run_times": {"this_property": ["Our DFT code, r²SCAN single point with Bader charges (18 atoms, 160 k-points): 16 s on 16 vCPUs (AMD EPYC)."]}}